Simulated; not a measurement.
{"formula": "Zr5Ga2Sb2", "space_group": "Cmce", "property": "orbital make-up of the electronic states", "method": {"name": "r²SCAN, with Löwdin's projections of the states", "program": "our DFT code", "known_error": "In our tests on 61 crystals, our DFT code and VASP agreed within 0.05 eV on a centre and 1 point on a share nine times in ten, but another choice of orbitals often changes a share by 10 to 60% of itself, and typically moves a centre by 0.1 eV, or by 0.3 for an early metal's d and 0.7 for a metal's p."}, "notes": ["Our DFT code projects the states on free atoms' orbitals, made orthogonal by Löwdin's method, and our own script averages over energy, so counts and shares are approximate.", "A shell's centre is the mean energy of the middle 80% of its filled states, over all its element's atoms, and its marks are the means around their 10% and 90% points. Its count includes its share of the bonds, so a formally empty shell has one too.", "Energies are from the Fermi level, and states are counted down to −17 eV. A shell may have gaps between its marks, so its centre is a mean and needn't be a level. Weight in a distant band can pull a mark far out, and the centre too.", "Densities of states are of both spins, and are converged to about 5%, except beside narrow peaks and in dips. Those at the Fermi level are averaged over about 0.1 eV, so beside a steep edge they take in its tail.", "The rest of the states lies in shells that aren't named, such as most elements' outer s, or in no orbital, as between the atoms. Most metals' empty p shells aren't projected on, so their neighbours' counts and shares take in part of that weight.", "These states are calculated without spin–orbit coupling, which would split Sb 5p."], "values": {"filled_shells": {"Zr 4d": {"electrons_per_atom": 3.1, "centre_eV": -1.77, "lower_mark_eV": -5.4, "upper_mark_eV": -0.3}, "Ga 4s": {"electrons_per_atom": 1.1, "centre_eV": -6.63, "lower_mark_eV": -7.8, "upper_mark_eV": -4.1}, "Ga 4p": {"electrons_per_atom": 2.5, "centre_eV": -2.15, "lower_mark_eV": -5.3, "upper_mark_eV": -1.0}, "Sb 5s": {"electrons_per_atom": 1.5, "centre_eV": -9.93, "lower_mark_eV": -10.6, "upper_mark_eV": -7.8}, "Sb 5p": {"electrons_per_atom": 3.6, "centre_eV": -3.21, "lower_mark_eV": -4.6, "upper_mark_eV": -1.6}}, "states_at_the_fermi_level_per_eV_per_atom": 0.7, "mean_states_per_eV_per_atom_in_ranges_from_the_fermi_level": {"−1.5 to 0 eV": 0.8, "−0.3 to 0 eV": 0.76, "0 to 0.3 eV": 0.54, "0 to 1.5 eV": 0.57}, "shares_at_the_fermi_level_percent": {"Zr 4d": 85, "Ga 4p": 4, "Sb 5p": 4, "the rest": 6}, "states_at_the_fermi_level_per_eV_per_atom_of_its_element": {"Zr 4d": 1.07, "Ga 4s": 0.01, "Ga 4p": 0.13, "Sb 5s": 0.012, "Sb 5p": 0.13}}, "structure": {"cell": {"a": 14.273, "b": 7.424, "c": 7.357}, "sites": [["Zr", "4a", 0, 0, 0], ["Zr", "16g", 0.1271, 0.1679, 0.33], ["Ga", "8f", 0, 0.1275, 0.6263], ["Sb", "8d", 0.207, 0, 0]], "relaxed_in": "r²SCAN", "starting_structure": "a calculated one from the Alexandria database"}, "ground_state": {"method": "r²SCAN", "program": "our DFT code", "energy_above_hull_meV_per_atom": 26, "magnetic_order": "none"}, "notes_on_the_results": {"notes": ["Within 1.5 eV of the Fermi level the density of states, per eV and atom and averaged over about 0.1 eV, is highest (1.33) at −1.30 eV. It stays above half of that from −1.68 to −1.07 eV, which reaches beyond those 1.5 eV. Within 1.5 eV of the Fermi level it is lowest (0.16) at −0.90 eV."]}, "run_times": {"this_property": ["Our DFT code, r²SCAN single point with density of states (18 atoms, 180 k-points, 900-point k-mesh for the density of states): 63 s on 16 vCPUs (AMD EPYC)."]}}